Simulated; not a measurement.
{"formula": "Ag2CdSiSe4", "space_group": "I-42m", "property": "point defect", "of": {"defect": "Dy on Cd's site"}, "method": {"name": "r²SCAN+rVV10 supercell at one k-point, searched from several starting structures in PBEsol, corrected for its size, and set against HSE06's band edges, with the 4f electrons of Dy held in the core, as many as Dy³⁺ has", "program": "VASP 6.6.1, with our DFT code for the band edges and the permittivity, and pydefect 0.10.1 for the correction", "known_error": "This sort of defect wasn't checked systematically, but donors' levels deeper than 0.1 eV were 0.4 eV from measured ones on average, and anion vacancies' 0.6 eV; any level at which the 4f shell of Dy gains or loses an electron is missing, and so is any charge that needs one; formation energies were 0.5 eV off for Schottky and Frenkel pairs, nearly all in halides, and a like calculation of neutral oxygen vacancies was 0.8 eV off."}, "notes": ["Charges from +1 to −1 were calculated, in a supercell of 48 atoms whose images lie 11.0 Å apart. There, at one mean-value k-point, away from Γ, VASP relaxed ten defect structures with PBEsol, and then, with r²SCAN+rVV10, the best at each charge that the defect held. A relaxation stops, often at its first step in the second functional, once it is predicted to gain under 4 meV more in the first or 8 meV in the second, and that gain is counted. One that runs out of steps may have up to 50 meV left. The size correction (after Kumagai and Oba) uses a static permittivity of 9.1 to 10.7 by axis.", "Only the nearest neighbours are listed, so longer bonds may be left out.", "The remaining notes are on the crystal's structure and ground state.", "Another structure of this formula, one from our own calculations in space group I-4, lies 12 meV per atom below the crystal.", "r²SCAN+rVV10 puts Cu's and Ag's filled d levels too high, so such a compound's gap is typically 0.6 to 1.1 eV too narrow, and can close."], "caution": "Some of these results are doubtful; see the notes after them.", "values": {"stable_charges": null, "transition_levels": null, "formation_energy_with_fermi_level_at_valence_band_top_eV": null, "formation_energy_with_fermi_level_in_mid_gap_eV": null}, "structure": {"cell": {"a": 5.805, "c": 12.01}, "sites": [["Ag", "4d", 0, 0.5, 0.25], ["Cd", "2a", 0, 0, 0], ["Si", "2b", 0, 0, 0.5], ["Se", "8i", 0.2217, 0.2217, 0.3846]], "relaxed_in": "r²SCAN+rVV10", "starting_structure": "a calculated one, made by putting other elements into a structure from the Materials Project or the Crystallography Open Database and relaxing it with the learned potential PET-OMat"}, "ground_state": {"method": "r²SCAN+rVV10", "program": "our DFT code", "energy_above_hull_meV_per_atom": 30, "magnetic_order": "none"}, "notes_on_the_results": {"notes": ["The band edges are HSE06's, by our DFT code, 1.4 eV apart. Aligned by the mean electrostatic potential, HSE06's valence-band top lies 0.38 eV below r²SCAN+rVV10's, and its conduction-band bottom 0.26 eV above r²SCAN+rVV10's, whose gap is 0.76 eV with the supercell's settings. Unless it is said below, a deep level stays put while those edges move, so its depth changes by that edge's shift.", "The defect's levels aren't settled, since at a charge of −1 the whole cell rearranged. Started from the same rearrangement, the perfect supercell gains nothing that matters in PBEsol, so the rearrangement is the defect's own, and reaches too far for this cell.", "The study goes on without counting those runs of the defect, so none of the numbers below is settled. As the Fermi level rises through the gap, the defect's charge goes from +1 to 0. (+1/0) is shallow: no deeper state of its electron was found, and a hydrogen-like model with a calculated band mass of 0.14 free-electron masses binds it by roughly 0.018 eV.", "At a charge of +1, it has 4 Se at 2.75 Å, where Cd had 4 Se at 2.67 Å.", "Formation energy, not settled: 1.21 eV with the Fermi level in mid-gap (0.51 eV at the valence-band top and 1.89 eV at the conduction-band bottom), under the conditions of growth that favour the defect most, with chemical potentials, counted from the elements at 0 K, of −4.77 eV for Dy and −1.01 eV for Cd, in equilibrium with elemental Ag, solid SiSe₂ (structure by analogy), solid Ag₈SiSe₆ from Alexandria, solid Cd₄SiSe₆ from the Materials Project and solid Dy₃AgSiSe₇ (structure by analogy). These energies put the crystal 30 meV per atom above its competing phases of other formulas, which is within the functional's error, so it is taken as level with them, which narrows the chemical potentials' range or fixes them.", "At a charge of −1 at least one starting structure didn't settle, or rearranged the whole cell, and is left out. The 4f electrons of Dy are held in the core, so any band edge, level or trapping that they would bring is left out. At a charge of −1 the extra electrons spread widely from each of the search's usual starting structures that settled in PBEsol, whose conduction band lies too low. So three distorted starting structures were relaxed again at a k-point where that band lies 0.35 eV higher. The lowest structure that kept those electrons localised is the best at that charge back at the usual k-point, but its distortion reaches too far for this cell. A DX centre isn't ruled out.", "These further numbers aren't settled. Another state at a charge of −1 isn't counted, since the whole cell rearranged. If it is counted, then by r²SCAN+rVV10's own states, at +1, 0 and −1, the uncounted state at a charge of −1 misses being stable by 0.30 eV."]}, "run_times": {"this_property": ["Our DFT code, r²SCAN single point, 2 runs (8 atoms): 8 s (200 k-points) and 9 s (75 k-points) on 4 vCPUs.", "Our DFT code, r²SCAN single point with band energies, 3 runs (8 atoms): from 7 s (5×5×5 k-mesh, bands at 4 k-points) to 16 s (147 k-points, bands at 71 k-points) on 4 vCPUs, summing to 34 s.", "Our DFT code, HSE06 single point with band energies (8 atoms, 75 k-points, bands at 2 k-points): 79 s on 16 vCPUs (Intel Xeon).", "Our DFT code, r²SCAN DFPT Γ-point phonons, permittivity and Born charges with their ground state (8 atoms, 147 k-points, 8×8×8 k-mesh for the density and further k-points of its own for the field's response): 8.8 min on 4 vCPUs (Intel Xeon Platinum 8259CL).", "pydefect, finite-size charge corrections, 12 runs: 2 to 3 s each on 4 vCPUs (Intel Xeon), summing to 31 s.", "Its runs, timed or not, include those on the perfect crystal, and any on an element, but not those behind its hull of competing phases."]}}